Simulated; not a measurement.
{"formula": "Y2PdPtAl4", "space_group": "Amm2", "property": "Bader charges", "method": {"name": "r²SCAN, with Bader's analysis of the density", "program": "our DFT code", "known_error": "In our tests on over 100 crystals, our DFT code's and VASP's mean charges of an element differed by 0.01 e in the median, and by about 0.3 e at most, in perchlorates, where our DFT code's match a calculation with all the electrons."}, "notes": ["Sites are numbered by element in the order of the structure's list, and are given only where an element's atoms differ by 0.05 e or more.", "A Bader charge is not an oxidation state: in a salt it's usually smaller, and in an alloy it also counts how the atoms share the space.", "Our own script averages the atoms' charges, and gives any maximum of the density on a bond between two like atoms of a non-metal or metalloid to those atoms.", "Electrons between the atoms, as in an electride, count as an atom's unless the density has a maximum there.", "The values leave out spin–orbit coupling."], "values": {"mean_charges_e": {"Y": 1.65, "Pd": -3.24, "Pt": -3.99, "Al": 0.98}, "charges_of_unlike_sites_e": {"Al1": 0.9, "Al2": 1.07}, "mean_basin_volumes_Å3": {"Y": 15.9, "Pd": 31.6, "Pt": 36.1, "Al": 13.2}}, "structure": {"cell": {"a": 6.931, "b": 4.242, "c": 10.356}, "sites": [["Y", "2a", 0, 0, 0], ["Y", "2b", 0.5, 0, 0.1364], ["Pd", "2a", 0, 0, 0.2796], ["Pt", "2b", 0.5, 0, 0.8561], ["Al", "4c", 0.1962, 0, 0.7158], ["Al", "4c", 0.3042, 0, 0.419]], "relaxed_in": "r²SCAN", "starting_structure": "a calculated one from the Open Quantum Materials Database"}, "ground_state": {"method": "r²SCAN", "program": "our DFT code", "energy_above_hull_meV_per_atom": 1, "magnetic_order": "none"}, "run_times": {"this_property": ["Our DFT code, r²SCAN single point with Bader charges (8 atoms, 576 k-points): 34 s on 4 vCPUs (AMD EPYC)."]}}